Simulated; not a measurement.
{"title": "Electromigration: the electrons' wind on Sc as it jumps into a vacancy of ScSi", "method": "Plane-wave PAW DFT, at 570 eV with a Fermi–Dirac smearing of 0.1 eV and no spin–orbit coupling, in a cell of 128 sites at the cold lattice. r²SCAN relaxed this named jump's ends, from shaken starts, and its path, by a nudged elastic band of five images that also tried three routes to the side, and searched its start and top for lower electronic states. Other routes through the crystal weren't searched here. On a spline through that band, and with no further relaxation, 11 images (half of them by symmetry) gave self-consistent Hamiltonians on 4×4×4 k-points, which the program projected on s, p and d orbitals on 2×2×2. The highest energy is that of a parabola through the top three. The wind is from our own script, and not from that program. It sets each Hamiltonian into the infinite crystal, solves for the scattered waves at the Fermi level (broadened by 0.06 eV) to all orders, fills them as a current would with one relaxation time for all, and sums their work on the atom and its yielding neighbours. Between images it interpolates the Hamiltonians by a cubic, and takes more points of that wherever the force peaks. PBEsol, RPBE and LAK take the same path, scaled to each one's own volume of the crystal, and start from the same spin state. This is a jump in the bulk, whereas atoms in a thin line mostly move along its boundaries and faces. LAK's energies aren't given.", "our tests": "From cells of 64 sites to ones of 108 or 125, r²SCAN's K changed by 1 to 11% for the own atoms of Al, Cu and Mo, by 9 µΩ·cm (over half of a value near zero) for Rh's, and by 40% for Ni in NiAl. From about 100 sites to twice as many, it changed by 7% for that jump and by 4% for one of Al in CuAl2. Twice as many images changed it by 2% or less for Mn in Cu and Nb in Al3Nb, by 3 and 12 µΩ·cm (17% and nearly all, of values near zero) for Ir in IrAl and Rh in RhSi, and by 6 to 48% for Co in Cu, Rh, Ir, W and Co2Si, whose electronic state seems to switch on the way. A band of 11 images changed it by at most 5% in five crooked jumps, and twice the broadening raised Mo's by 11%. On unrelaxed jumps in PBEsol, a rough second route through the program's own linear response gave the force at the top within about 15% in Cu and Al and 35% in Mo. The single relaxation time is untested, and matters most where electrons and holes nearly cancel.", "lab check": "This method missed its lab check. Against 14 firmly measured effective charges times resistivities, nearly all in noble or simple metals, the main method had the wrong sign in 1 (sodium, whose cold cell distorted), and erred by a factor of 1.7 on average, with a wrong sign counted as tenfold. Against 14 less certain ones it had the wrong sign in 4, and the factor was 3.3. In transition metals its sign was wrong in 3 of 4. Most measurements include the direct force, and laboratories differ severalfold. We found none for Ru, Mo, Rh, Ir, W or a compound.", "host": {"formula": "ScSi", "structure": "CrB type", "space group": "Cmcm (63)", "a, b and c in r²SCAN, Å": [3.99, 9.893, 3.665]}, "jump": {"sites": "from the Sc site to another", "length, Å": 3.31, "in units of a, b and c": [0.0, 0.28, -0.5], "its path, in r²SCAN": "With its copies this jump leads only along chains. By itself it then carries matter only that way, so K along the jump needn't be that of the drift."}, "result": {"about": "K is the current's work over the whole jump, divided by the jump's length, the charge e and the current density. It's negative where the atom is pushed along the electrons' flow, towards the anode, and K over the metal's resistivity is the wind's part of this jump's effective charge Z*. The field's direct force isn't in it. An element's measured Z* combines all the jumps that carry it through the crystal, and a solute's also has the flow of vacancies around it.", "the wind's coefficient K, in µΩ·cm, for a current along the jump": {"r²SCAN": -120, "PBEsol": -136, "RPBE": -128, "LAK": -119}, "K with the Fermi level 0.05 eV lower and higher, in r²SCAN": [-118, -121], "direction": "As calculated, with the current along the jump, the wind pushes it along the electrons' flow in each method, and their range is 14% of their mean. K's real sign may be the opposite, since this method often had the wrong sign against the few, uncertain measurements in transition metals.", "K for other currents, over the jump's length in their direction, in r²SCAN": {"along b": -213, "along c": 91}, "the size of its mean force at 10 MA/cm², in r²SCAN, eV/µm": 0.12, "the highest energy over the start, with no current, eV": {"r²SCAN": 2.91, "PBEsol": 2.85, "RPBE": 2.67}, "rates": {"about": "The common logarithm of (kT/h) exp(−E/kT), per second, for this jump once the vacancy is there, with the highest energy as E. The prefactor is assumed, so it may be a power of ten or two off. In our tests, larger cells changed such barriers by up to 7%, or by up to about 2.5 powers of ten at 105 °C.", "105 °C": {"r²SCAN": -25.9, "PBEsol": -25.1, "RPBE": -22.7}, "400 °C": {"r²SCAN": -8.6, "PBEsol": -8.2, "RPBE": -6.8}}}, "along the path, in r²SCAN": {"the atom's progress along the jump at each image, Å": [0.03, 0.3, 0.61, 0.95, 1.3, 1.65, 2.01, 2.36, 2.7, 3.0, 3.27], "energy at each image, eV": [0.0, 0.22, 0.84, 1.76, 2.59, 2.91, 2.59, 1.76, 0.84, 0.22, 0.0], "K in each stretch between images, µΩ·cm": [73, -65, -188, -195, -184, -184, -195, -188, -65, 73], "its nearest atoms in r²SCAN, Å": {"at the start": ["2 Si at 2.76", "2 Si at 2.78", "1 Si at 2.80", "2 Si at 2.88", "1 Sc at 3.29"], "at the top": ["4 Si at 2.57"]}, "the whole defect's resistivity, µΩ·cm per at.%": {"by our script, with Ziman's formula, along the jump": {"at the start": 39.0, "at the middle image": 66.0}, "at the start, as a mean over directions": {"by that formula": 43.6, "by the program's own solver, in r²SCAN": 41.7}}}, "series": ["The electrons' wind on the host atoms in conductors for wiring"], "structures, in r²SCAN": {"crystal": {"primitive vectors, Å": [[0.0, 0.0, -3.6655], [-3.9902, 0.0, 0.0], [-1.9951, 4.9464, 0.0]], "atoms, Å": ["Sc -1.9951 3.5712 -2.7491", "Sc -3.9902 1.3752 -0.9164", "Si -1.9951 0.7974 -2.7491", "Si -3.9902 4.149 -0.9164"], "supercell, in primitive vectors": [[4, 0, 0], [-2, -1, -2], [2, 3, -2]]}, "the jump's two sites, Å": [[-1.9951, 3.5712, -2.7491], [-1.9951, 6.3216, -4.5818]], "the atom and its nearest at the start, from its first site": ["Sc 0 0.032 -0.01", "Si -1.998 0.581 -1.833", "Si 1.998 0.583 -1.833", "Si -2.007 0.586 1.825", "Si 2.006 0.586 1.825", "Si 0 -2.766 0", "Si -1.947 2.151 -0.031", "Si 1.948 2.15 -0.031", "Sc -0.001 2.747 1.845", "Sc -1.998 -2.188 -1.833", "Sc 1.998 -2.187 -1.833", "Sc 1.999 -2.188 1.827", "Sc -1.999 -2.188 1.828", "Sc 0 0.032 -3.656", "Sc 0 -0.003 3.667", "Sc -3.997 -0.005 -0.007", "Sc 3.997 -0.006 -0.006", "Si 0.001 -2.766 -3.666", "Si 0.001 -2.772 3.661", "Si 1.948 2.15 -3.635", "Si -1.947 2.151 -3.635"], "the atom and its nearest at the top, from its first site": ["Sc 0 1.375 -0.916", "Si 2.203 2.253 0.075", "Si -2.203 0.498 -1.908", "Si 2.203 0.498 -1.908", "Si -2.203 2.253 0.075", "Sc 0 2.776 1.89", "Sc 0.001 -0.026 -3.723", "Si -1.967 2.141 -3.622", "Si 1.967 0.609 1.789", "Si -1.968 0.61 1.79", "Si 1.968 2.14 -3.623", "Sc 1.99 -2.192 -1.828", "Sc -1.99 4.942 -0.005", "Sc 1.991 4.943 -0.005", "Sc -1.991 -2.193 -1.828", "Si 0 -2.784 0.003", "Si 0 5.534 -1.836", "Sc -4.057 0.002 0.021", "Sc 4.057 2.749 -1.853", "Sc -4.058 2.749 -1.853", "Sc 4.058 0.001 0.02"]}, "run_times": ["r²SCAN relaxation of the perfect crystal (4 atoms): 29 s on 8 vCPUs (AMD EPYC).", "r²SCAN relaxations and nudged elastic band in the DFT code (127 atoms): 4,857 s on 16 vCPUs (Intel Xeon).", "r²SCAN single points along a jump, with their models in local orbitals, in the DFT code (127 atoms): 4,632 s on 32 vCPUs (Intel Xeon).", "PBEsol stresses of the perfect crystal, for its volume, in the DFT code (4 atoms): 46 s on 8 vCPUs (AMD EPYC).", "PBEsol single points along a jump, with their models in local orbitals, in the DFT code (127 atoms): 2,222 s on 32 vCPUs (Intel Xeon).", "RPBE stresses of the perfect crystal, for its volume, in the DFT code (4 atoms): 41 s on 8 vCPUs (AMD EPYC).", "RPBE single points along a jump, with their models in local orbitals, in the DFT code (127 atoms): 3,006 s on 32 vCPUs (Intel Xeon).", "LAK stresses of the perfect crystal, for its volume, in the DFT code (4 atoms): 47 s on 8 vCPUs (AMD EPYC).", "LAK single points along a jump, with their models in local orbitals, in the DFT code (127 atoms): 5,301 s on 32 vCPUs (Intel Xeon).", "r²SCAN residual resistivity in the DFT code (127 atoms): 1,020 s on 16 vCPUs (Intel Xeon Platinum 8259CL)."]}